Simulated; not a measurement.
{"formula": "Ta2C", "space_group": "P-3m1", "property": "relaxed structure and ground state", "method": {"name": "r²SCAN+D4", "program": "dft", "in_general": "The crystal is relaxed with density functional theory in a plane-wave PAW code, using r²SCAN+D4, with spin. That is r²SCAN, a meta-GGA functional, with the D4 correction for dispersion forces. DFT starts from a learned potential's guess (PET-MAD or PET-OMat) where that lies near the starting structure, and from the starting structure too where the guess goes far. A few collinear magnetic orders are tried wherever a moment survives, and the relaxation keeps the starting symmetry unless such an order lowers it. All this is at 0 K, for perfectly ordered crystals, without zero-point energy, spin–orbit coupling or a Hubbard U. D4 adds an attraction between pairs of atoms, whose strength goes by their elements, their numbers of neighbours and their estimated charges, and a term for triples. For many elements the pairs' strength can change abruptly with the number of neighbours, which put steps of up to 40 meV per atom in the energies of their measured crystals as we scaled the cells. Such steps turned up with Be, Na, Mg, K, Ca, Cr, Mn, Fe, Co, Ni, Rb, Sr, Tc, Ru, Pd, In, Sn, Cs, Ba, Eu, Re, Os, Tl and Pb, though seldom with some of them. Smaller ones, of up to about 7 meV per atom, also turned up with some of the other elements, most often Mo and W."}, "values": {"volume_Å3_per_atom": 13.75, "density_g_per_cm3": 15.05, "formation_energy_eV_per_atom": -0.704, "band_gap_eV": 0.0, "magnetic_order": "none"}, "structure": {"cell": {"a": 3.107, "c": 4.936}, "sites": [["Ta", "2d", "1/3", "2/3", 0.2536], ["C", "1a", 0, 0, 0]], "relaxed_in": "r²SCAN+D4", "starting_structure": "a measured one from the Crystallography Open Database", "before_relaxation": {"space_group": "P-3m1", "cell": {"a": 3.106, "c": 4.946}, "sites": [["Ta", "2d", "1/3", "2/3", 0.252], ["C", "1a", 0, 0, 0]]}}, "measured": ["Measured at an unlisted temperature: a = 3.106 Å and c = 4.946 Å (Zeitschrift für Kristallographie - New Crystal Structures 216, 329, 2001; COD 8101059). The relaxed volume is 0.1% smaller. In the measured cell, the relaxed fractional coordinates put every atom within 0.01 Å of its measured place."], "notes_on_the_results": {"notes": ["Relaxed Ta₂C: space group P-3m1, 3 atoms in the primitive cell, 13.75 Å³ per atom, 15.05 g/cm³", "Neighbours: Ta has 3 C at 2.19 Å and 12 Ta (3 at 3.02, 3 at 3.08 and 6 at 3.11 Å). C has 6 Ta at 2.19 Å [CTa₆ octahedron].", "Formation energy: −0.704 eV per atom, from bcc Ta (space group Im-3m) and graphite (space group P6_3/mmc).", "Magnetism: no moments. No lower state came from starting with parallel spins.", "Band gap (r²SCAN+D4): none, so it is a metal. Its electrons could fill whole bands, but these overlap the next by at least 0.85 eV. The density of states at the Fermi level, averaged over about 0.1 eV, is 0.21 per eV per atom."]}, "run_times": {"this_calculation": ["r²SCAN+D4 single point, 4 runs (3 atoms): from 3 s (288 k-points, spin-polarised) to 8 s (847 k-points, spin-polarised, light settings) on 4 vCPUs (Intel Xeon), summing to 20 s.", "r²SCAN+D4 relaxation (3 atoms, 1,125 k-points, 6 steps): 5 s on 4 vCPUs (Intel Xeon).", "r²SCAN+D4 relaxation (3 atoms, 6,174 k-points, 7 steps): 19 s on 16 vCPUs (AMD EPYC).", "r²SCAN+D4 single point with band energies (3 atoms, 1,352 k-points, bands at 540 k-points): 10 s on 4 vCPUs (Intel Xeon).", "Together these used 7.4 vCPU-minutes."]}}